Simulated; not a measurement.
{"material": "amorphous Zr₀.₇Ti₀.₃O₁.₂₂N₀.₅₂ on monolayer WSe₂", "family": "amorphous insulators on monolayer channels", "design": {"channel": "WSe2", "host": "Zr", "guest": "Ti", "share": 0.3, "nitrogen": 0.3}, "what": "one cell of amorphous Zr₀.₇Ti₀.₃O₁.₂₂N₀.₅₂", "formula": "Ti11Zr27N20O46", "method": "Quenched from the melt with the learned potential PET-MAD, which also gave the vibrations, and relaxed with its cell in r²SCAN (our DFT code). The gap with vibrations is from one snapshot, so its difference from the gap at rest is noisy. A gap is at Γ. It passes over one filled level for every 20 anions, and up to as many empty ones that are spread over fewer than ten atoms. The optical permittivity is from r²SCAN in VASP.", "check_against_measurements": {"summary": "This method failed its check, against 20 barriers for holes by photoemission on MoS₂ and WS₂ of one or more layers. A change of insulator was 1.31 eV off (root mean square), where 0.5 was allowed and predicting no change gives 1.28. The values were 1.0 eV off, and the worst, one each of TiO₂ and ZnO, 2.5 eV. Three changes of channel on silica were 0.95 eV off, against 0.57. Six conduction edges by internal photoemission were from 0.4 eV too low to 1.4 eV too high. These figures are from before hydrogen was tethered to the anions in the melt. The channel's gap, which the barrier for electrons subtracts, is unchecked, as are the density, the permittivity and the bonds.", "properties": {}}, "caveats": ["By our own rule, a cell is partly crystallised if its cations' strongest Bragg peak is over half a perfect crystal's. Glassy ones have 0.15 to 0.4 of it, and some lie between.", "The hybrid's gaps of these glasses can miss those of real films by about 2 eV either way. Silica's is 9.9 eV against a measured 8.9 (Afanas'ev and Stesmans, 2000)."], "quench_ps": 14.1, "partly_crystallised": false, "density_g_cm3": 4.861, "optical_permittivity_zz": 5.581, "gap_ev": {"r2scan": 3.022, "hse06": 3.616, "dielectric_dependent_pbe0": 4.03, "dielectric_dependent_pbe0_with_vibrations": 3.694}, "cations": {"Ti": {"anions_around": 5.091, "median_bond_angstrom": 1.937}, "Zr": {"anions_around": 6.407, "median_bond_angstrom": 2.163}}, "largest_force_left_ev_angstrom": 0.05, "structure_from_learned_potential": {"lattice_angstrom": [[11.124, 0.0, 0.0], [0.0, 11.124, 0.0], [0.0, 0.0, 11.124]], "sites_fractional": [["Ti", 0.3321, 0.0269, 0.7117], ["Ti", 0.0118, 0.2292, 0.0856], ["O", 0.6659, 0.7755, 0.3101], ["O", 0.4113, 0.6432, 0.397], ["O", 0.6355, 0.0758, 0.3091], ["O", 0.4979, 0.6361, 0.8383], ["N", 0.8716, 0.9098, 0.9311], ["Zr", 0.0115, 0.9686, 0.1707], ["O", 0.0294, 0.1528, 0.4981], ["Zr", 0.5697, 0.3971, 0.1501], ["Ti", 0.7072, 0.9304, 0.9497], ["O", 0.8279, 0.9446, 0.1961], ["Zr", 0.1599, 0.7187, 0.7073], ["Zr", 0.5037, 0.1208, 0.9481], ["Ti", 0.6868, 0.7198, 0.6792], ["Zr", 0.0795, 0.969, 0.8679], ["O", 0.3774, 0.318, 0.5022], ["O", 0.2458, 0.826, 0.4633], ["O", 0.0958, 0.6714, 0.5381], ["N", 0.8555, 0.2451, 0.0285], ["O", 0.1227, 0.3601, 0.3907], ["Ti", 0.2091, 0.2648, 0.8269], ["Zr", 0.4261, 0.8019, 0.8085], ["N", 0.796, 0.5676, 0.5599], ["Zr", 0.9656, 0.2687, 0.3687], ["O", 0.2482, 0.8828, 0.7833], ["N", 0.6564, 0.8005, 0.0669], ["Zr", 0.8888, 0.7396, 0.8531], ["Zr", 0.8098, 0.7504, 0.1798], ["O", 0.7905, 0.5757, 0.2436], ["O", 0.0393, 0.8883, 0.6959], ["N", 0.442, 0.9507, 0.39], ["O", 0.4776, 0.2748, 0.0525], ["O", 0.1181, 0.9408, 0.3166], ["Zr", 0.3397, 0.231, 0.1869], ["O", 0.9206, 0.7437, 0.4084], ["Zr", 0.3832, 0.6265, 0.2209], ["Zr", 0.2127, 0.2442, 0.5095], ["O", 0.8079, 0.2947, 0.4397], ["O", 0.4203, 0.818, 0.178], ["N", 0.0687, 0.7314, 0.8916], ["N", 0.9709, 0.1091, 0.7798], ["Zr", 0.677, 0.5969, 0.4072], ["Zr", 0.1456, 0.4631, 0.1998], ["O", 0.8352, 0.7879, 0.6627], ["N", 0.9508, 0.1435, 0.2314], ["O", 0.0876, 0.3231, 0.9207], ["Zr", 0.3542, 0.526, 0.9128], ["O", 0.6382, 0.0426, 0.0801], ["O", 0.9994, 0.7799, 0.1737], ["N", 0.7318, 0.6128, 0.8011], ["O", 0.9736, 0.3765, 0.2076], ["O", 0.1747, 0.3033, 0.6759], ["Zr", 0.579, 0.9112, 0.2326], ["O", 0.0141, 0.5453, 0.0725], ["Zr", 0.8466, 0.4553, 0.0879], ["Zr", 0.6333, 0.6366, 0.9682], ["O", 0.8895, 0.4353, 0.8895], ["N", 0.4567, 0.9414, 0.9292], ["N", 0.4973, 0.2861, 0.297], ["Zr", 0.7634, 0.1416, 0.1825], ["N", 0.1921, 0.6475, 0.2492], ["N", 0.2667, 0.065, 0.5646], ["Ti", 0.9224, 0.6751, 0.5656], ["O", 0.3324, 0.4412, 0.2451], ["O", 0.4781, 0.5578, 0.0611], ["O", 0.6476, 0.8408, 0.8015], ["O", 0.1767, 0.2864, 0.1365], ["O", 0.3397, 0.3514, 0.871], ["Ti", 0.3479, 0.9032, 0.0502], ["Zr", 0.9505, 0.0332, 0.6213], ["Zr", 0.421, 0.7899, 0.5099], ["Zr", 0.102, 0.7572, 0.3688], ["O", 0.5967, 0.7151, 0.5385], ["N", 0.2232, 0.5332, 0.034], ["O", 0.6786, 0.4632, 0.0143], ["O", 0.3207, 0.7446, 0.9712], ["N", 0.4654, 0.9222, 0.6598], ["N", 0.5948, 0.4454, 0.4898], ["O", 0.2231, 0.0985, 0.8424], ["O", 0.7754, 0.0255, 0.6109], ["N", 0.2948, 0.1477, 0.3436], ["Zr", 0.8335, 0.2191, 0.8431], ["Ti", 0.2707, 0.9916, 0.4069], ["Ti", 0.693, 0.3216, 0.5529], ["Zr", 0.0655, 0.51, 0.8891], ["N", 0.9763, 0.593, 0.7286], ["O", 0.7267, 0.3224, 0.1995], ["O", 0.5922, 0.1797, 0.5608], ["O", 0.2178, 0.5603, 0.7891], ["N", 0.6782, 0.0989, 0.8583], ["O", 0.1726, 0.9021, 0.0546], ["Zr", 0.6133, 0.042, 0.691], ["Ti", 0.8306, 0.4934, 0.7311], ["N", 0.7706, 0.3296, 0.7023], ["O", 0.4532, 0.1355, 0.7688], ["Ti", 0.4557, 0.4201, 0.3989], ["O", 0.0495, 0.0803, 0.0256], ["Zr", 0.1432, 0.7108, 0.0598], ["Zr", 0.4892, 0.1395, 0.4122], ["O", 0.3748, 0.0687, 0.1028], ["O", 0.8247, 0.6505, 0.0139], ["O", 0.5517, 0.5296, 0.275], ["O", 0.3406, 0.7132, 0.6583]]}, "structure_after_r2scan": {"lattice_angstrom": [[11.423, -0.15, 0.228], [-0.15, 10.872, 0.013], [0.228, 0.013, 11.025]], "sites_fractional": [["Ti", 0.3415, 0.0324, 0.7117], ["Ti", 0.0119, 0.2227, 0.0829], ["O", 0.6688, 0.7802, 0.3084], ["O", 0.3974, 0.6263, 0.4061], ["O", 0.6296, 0.0758, 0.3125], ["O", 0.5003, 0.6352, 0.8376], ["N", 0.8559, 0.9069, 0.928], ["Zr", 0.0199, 0.9649, 0.1809], ["O", 0.033, 0.1464, 0.5014], ["Zr", 0.5673, 0.3966, 0.1571], ["Ti", 0.6999, 0.9301, 0.9438], ["O", 0.8299, 0.946, 0.1959], ["Zr", 0.1688, 0.7201, 0.6982], ["Zr", 0.5083, 0.1248, 0.9529], ["Ti", 0.6944, 0.7168, 0.6722], ["Zr", 0.0875, 0.9647, 0.8607], ["O", 0.3677, 0.3415, 0.5143], ["O", 0.2446, 0.8276, 0.4905], ["O", 0.0981, 0.6526, 0.538], ["N", 0.8581, 0.2377, 0.0316], ["O", 0.1218, 0.3624, 0.3888], ["Ti", 0.2033, 0.2663, 0.8259], ["Zr", 0.4309, 0.8023, 0.8079], ["N", 0.796, 0.5848, 0.5605], ["Zr", 0.9701, 0.2631, 0.3726], ["O", 0.2532, 0.8845, 0.7761], ["N", 0.6503, 0.7978, 0.0637], ["Zr", 0.8901, 0.7408, 0.8534], ["Zr", 0.8065, 0.7582, 0.1651], ["O", 0.7955, 0.5814, 0.2465], ["O", 0.0484, 0.8821, 0.6859], ["N", 0.4356, 0.9461, 0.3836], ["O", 0.4741, 0.2801, 0.054], ["O", 0.1335, 0.9357, 0.3188], ["Zr", 0.3347, 0.2382, 0.1906], ["O", 0.9434, 0.7687, 0.4236], ["Zr", 0.3791, 0.621, 0.2224], ["Zr", 0.212, 0.2543, 0.5103], ["O", 0.8081, 0.2867, 0.4304], ["O", 0.4206, 0.8112, 0.1762], ["N", 0.0688, 0.7429, 0.8873], ["N", 0.9719, 0.1019, 0.7785], ["Zr", 0.6865, 0.6039, 0.4023], ["Zr", 0.1405, 0.4593, 0.1935], ["O", 0.8397, 0.7991, 0.6666], ["N", 0.9532, 0.1383, 0.2347], ["O", 0.0818, 0.3193, 0.9248], ["Zr", 0.3469, 0.5298, 0.9072], ["O", 0.6401, 0.0425, 0.0839], ["O", 0.9928, 0.7792, 0.1637], ["N", 0.7289, 0.6115, 0.799], ["O", 0.9712, 0.3739, 0.2086], ["O", 0.1627, 0.3091, 0.6787], ["Zr", 0.5762, 0.9101, 0.229], ["O", 0.007, 0.5445, 0.0665], ["Zr", 0.8435, 0.4486, 0.0889], ["Zr", 0.6279, 0.6305, 0.9675], ["O", 0.8855, 0.4236, 0.8829], ["N", 0.4565, 0.9428, 0.9312], ["N", 0.489, 0.293, 0.3045], ["Zr", 0.7673, 0.1384, 0.1887], ["N", 0.191, 0.6472, 0.2436], ["N", 0.2855, 0.0799, 0.5672], ["Ti", 0.9302, 0.6835, 0.5716], ["O", 0.3245, 0.4379, 0.2317], ["O", 0.4715, 0.5533, 0.0599], ["O", 0.6405, 0.8485, 0.789], ["O", 0.1722, 0.2753, 0.1374], ["O", 0.3333, 0.3513, 0.8668], ["Ti", 0.3486, 0.9045, 0.0569], ["Zr", 0.9467, 0.021, 0.6206], ["Zr", 0.4247, 0.7865, 0.5118], ["Zr", 0.1163, 0.7527, 0.3806], ["O", 0.5955, 0.7166, 0.5391], ["N", 0.2111, 0.5287, 0.025], ["O", 0.6794, 0.4613, 0.0183], ["O", 0.3181, 0.7403, 0.9644], ["N", 0.4668, 0.9257, 0.6529], ["N", 0.603, 0.4466, 0.4899], ["O", 0.2237, 0.0993, 0.8412], ["O", 0.7757, 0.0352, 0.6097], ["N", 0.2928, 0.1526, 0.3497], ["Zr", 0.8369, 0.2149, 0.8413], ["Ti", 0.2738, 0.9914, 0.4118], ["Ti", 0.6961, 0.3165, 0.5479], ["Zr", 0.0604, 0.507, 0.8847], ["N", 0.9727, 0.593, 0.7293], ["O", 0.7215, 0.3228, 0.2003], ["O", 0.5901, 0.18, 0.5583], ["O", 0.2113, 0.5577, 0.7841], ["N", 0.6788, 0.1026, 0.86], ["O", 0.18, 0.9028, 0.0614], ["Zr", 0.6165, 0.0423, 0.6919], ["Ti", 0.828, 0.4916, 0.7315], ["N", 0.7743, 0.3262, 0.6936], ["O", 0.4621, 0.1391, 0.7754], ["Ti", 0.4617, 0.437, 0.4145], ["O", 0.0429, 0.0666, 0.0236], ["Zr", 0.1408, 0.711, 0.0556], ["Zr", 0.4851, 0.141, 0.4158], ["O", 0.3788, 0.0673, 0.1119], ["O", 0.8209, 0.6466, 0.0082], ["O", 0.5513, 0.5408, 0.2765], ["O", 0.3494, 0.7051, 0.663]]}, "run_times": ["r²SCAN and HSE06 on the channel in our DFT code, 2 runs (3 to 12 atoms): 24 to 45 s each on 16 vCPUs (AMD EPYC, Intel Xeon).", "melt, quench and vibrations of the glass with PET-MAD, 6 runs (104 atoms): 1,508 to 2,267 s each on 4 vCPUs (AMD EPYC).", "r²SCAN relaxation of the glass in our DFT code, 6 runs (104 atoms): 190 to 417 s each on 16 vCPUs (AMD EPYC).", "levels of the glass in our DFT code, once with HSE06 and twice with dielectric-dependent PBE0, 6 runs (104 atoms): 248 to 750 s each on 16 vCPUs (AMD EPYC).", "melt and quench of the film with PET-MAD, 16 runs (132 atoms): 937 to 2,242 s each on 4 vCPUs (AMD EPYC, Intel Xeon).", "relaxation of the sheet on the film with PET-MAD and D3, 16 runs (168 atoms): 488 to 747 s each on 4 vCPUs (AMD EPYC).", "r²SCAN+rVV10 relaxation of the stack in our DFT code, 16 runs (168 atoms): 100 to 163 s each on 16 vCPUs (AMD EPYC)."]}